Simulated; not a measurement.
{"formula": "K2NaAlSb2", "space_group": "Ibam", "property": "Mössbauer parameters", "of": {"nucleus": "121Sb"}, "method": {"name": "r²SCAN+rVV10", "program": "dft", "known_error": "In our tests its isomer shifts missed 16 measured ones by 0.5 mm/s on average, and its quadrupole couplings missed 83 measured ones of various elements, three of them Sb's, by 10% in the median."}, "notes": ["The parameters are for atoms at rest. Velocities are for the γ ray of 37.13 keV. The coupling is eQVzz, for the ground level's tabulated quadrupole moment Q of −543 mb (Stone, IAEA, INDC(NDS)-0833, 2021).", "The isomer shift is against InSb, from the density at the nucleus by a straight line that is fitted to the measured shifts of 16 sites. In our tests that line put InSb itself at +0.47 mm/s, and not at zero. How well it ranks similar crystals hasn't been tested.", "Spin–orbit coupling is left out, which can move the gradients at and beside Sb. In our tests it moved some heavy elements' by next to nothing, and Bi's in Bi₂Se₃ by over half.", "The remaining notes are on the crystal's structure and ground state.", "The gap in r²SCAN+rVV10 is typically 20 to 30% too narrow, by our tests."], "values": {"sites": {"Sb": {"isomer_shift_mm_per_s": 1.01, "quadrupole_coupling_mm_per_s": 6.9, "Vzz_1e21_V_per_m2": -15.7, "asymmetry": 0.12, "Vzz_axis": "at 87° to its shortest bond (to Al)"}}}, "structure": {"cell": {"a": 7.031, "b": 15.71, "c": 6.923}, "sites": [["K", "8j", 0.2335, 0.1714, 0], ["Na", "4a", 0, 0, 0.25], ["Al", "4b", 0.5, 0, 0.25], ["Sb", "8j", 0.2067, 0.4006, 0]], "relaxed_in": "r²SCAN+rVV10", "starting_structure": "a calculated one from the Open Quantum Materials Database"}, "ground_state": {"method": "r²SCAN+rVV10", "program": "dft", "energy_above_hull_meV_per_atom": 0, "magnetic_order": "none"}, "notes_on_the_results": {"notes": ["By Löwdin's projections, Sb's valence shell holds 1.61 s and 4.30 p electrons, of which the p orbital along the axis of Vzz holds 1.63 electrons, and the two across it 1.33 each on average. These counts move charge from anions to cations, so they compare only between sites with like neighbours, and to about 0.03 electron. In our tests such counts followed large changes of a gradient, but not always those of about 10%. In a few test crystals an s electron was worth about −19 mm/s of shift, and a p electron +1."]}, "run_times": {"this_property": ["r²SCAN+rVV10 single point with electric field gradients (12 atoms, 120 k-points): 44 s on 4 vCPUs (Intel Xeon).", "r²SCAN+rVV10 single point (12 atoms, 120 k-points): 59 s on 4 vCPUs (Intel Xeon).", "Together these used 6.9 vCPU-minutes."]}}